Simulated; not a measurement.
{"formula": "MoO3", "space_group": "P2_1/m", "property": "point defect", "of": {"defect": "Ni on Mo's site"}, "method": {"name": "HSE06 supercell at one k-point, with the atoms relaxed from where r²SCAN+rVV10 left them after a search in PBEsol, and corrected for its size, with r²SCAN+rVV10's changes of energy in a larger supercell of 144 atoms", "program": "VASP 6.6.1, with our DFT code for the band gap and the permittivities, and pydefect 0.10.1 for the correction", "known_error": "Twelve levels of V to Ni in five semiconductors, none an oxide or halide, lay 0.2 eV too near the valence band on average and up to 0.75; those tests had no larger supercell and no relaxation in the hybrid."}, "notes": ["Charges from +2 to −4 were calculated, in a supercell of 72 atoms whose images lie 9.6 Å apart. There, at one mean-value k-point, away from Γ, VASP relaxed 48 defect structures with PBEsol, and then, with r²SCAN+rVV10, the best at each charge that the defect held. A relaxation stops, often at its first step in the second functional, once it is predicted to gain under 4 meV more in the first or 8 meV in the second, and that gain is counted. One that runs out of steps may have up to 50 meV left. The size correction (after Kumagai and Oba) uses a static permittivity of 6 to 29 by axis.", "Only the nearest neighbours are listed, so longer bonds may be left out.", "In such a compound of Mo, HSE06's gap may be too wide as well as too narrow, and the levels' depths err with it.", "The remaining notes are on the crystal's structure and ground state.", "The gap in r²SCAN+rVV10 is typically 20 to 30% too narrow, by our tests."], "caution": "Some of these results are doubtful; see the notes after them.", "values": {"host_band_gap_eV": 3.54, "stable_charges": [1, 0, -1, -3], "transition_levels": [{"charges": "+1/0", "above_valence_band_eV": 0.86, "below_conduction_band_eV": 2.69}, {"charges": "0/-1", "above_valence_band_eV": 1.74, "below_conduction_band_eV": 1.8}, {"charges": "-1/-3", "above_valence_band_eV": 3.36, "below_conduction_band_eV": 0.18}], "capture_of_a_carrier": {"charge_before": 0, "captures": "electron", "zero_phonon_line_eV": 1.8, "relaxation_energy_eV": 1.35, "mean_phonon_energy_meV": 79, "huang_rhys_factor": 17.1, "classical_barrier_to_nonradiative_capture_eV": 0.04, "emission_peak_if_radiative_eV": null, "emission_width_at_300_K_eV": null}}, "structure": {"cell": {"a": 3.906, "b": 3.677, "c": 7.076, "beta": 103.56}, "sites": [["Mo", "2e", 0.1672, 0.25, 0.2102], ["O", "2e", 0.2275, 0.25, 0.4517], ["O", "2e", 0.5961, 0.25, 0.1778], ["O", "2e", 0.9438, 0.25, 0.8674]], "relaxed_in": "r²SCAN+rVV10", "starting_structure": "a calculated one from the Materials Project"}, "ground_state": {"method": "r²SCAN+rVV10", "program": "our DFT code", "energy_above_hull_meV_per_atom": 24, "magnetic_order": "none"}, "notes_on_the_results": {"notes": ["VASP then relaxed the perfect cell and seven of the defect's structures in HSE06, on the same lattice but without dispersion forces. The perfect cell's atoms moved by up to 0.05 Å, which gained 0.55 eV, and the defect's structures were given the same moves beforehand. The valence-band top is the perfect cell's highest level, moved by r²SCAN's step from its k-point to the true top. The gap of 3.54 eV is HSE06's by our DFT code on r²SCAN's structure, plus the 0.26 eV by which relaxing widened it at the cell's k-point.", "With r²SCAN+rVV10, VASP also relaxed the states that are stable or nearly so in a larger supercell, of 144 atoms whose images lie 12.2 Å apart, and corrected them likewise. That changed their energies by −0.04 eV at +1, −0.05 eV at 0, −0.01 eV at −1, −0.03 eV at −2 and −0.16 eV at −3. HSE06 wasn't run in that cell, and its energies at those charges are given the same changes. A still larger cell might move a level by up to as much again, either way.", "As the Fermi level rises through the gap, the defect's charge goes from +1 to 0, then −1, then −3. (+1/0) lies 0.86 eV above the valence-band top and 2.69 eV below the conduction-band bottom. (0/−1) lies 1.74 eV above the valence-band top and 1.80 eV below the conduction-band bottom. (−1/−3) lies 3.36 eV above the valence-band top and 0.18 eV below the conduction-band bottom. It takes more than one electron at once (negative U), and there the charge −2 lies 0.38 eV higher.", "Counting from the valence-band top, the study from r²SCAN+rVV10's energies, in HSE06's gap of 3.28 eV on r²SCAN's structure, has (+1/0) at 1.17 eV; (0/−1) at 2.30 eV; (−1/−2) at 2.67 eV; (−2/−3) at 3.12 eV.", "At a charge of −3, with three unpaired electrons and 93% of the atoms' spin on one Ni and one O, it has 4 O at 1.84 to 2.02 Å, where Mo had 4 O at 1.65 to 1.93 Å. At a charge of −1, with one unpaired electron and 64% of the atoms' spin on one Ni, it has 6 O at 1.94 to 2.05 Å, where Mo had 4 O at 1.65 to 1.93 Å, and lies 0.5 Å off the site, and one O atom has moved 1.3 Å off its site. At a charge of 0, with two unpaired electrons and 88% of the atoms' spin on one Ni and two O, it has 6 O at 1.82 to 1.94 Å, where Mo had 4 O at 1.65 to 1.93 Å, and lies 0.6 Å off the site, and one O atom has moved 1.0 Å off its site. At a charge of +1, with one unpaired electron and 89% of the atoms' spin on two O and one Ni, it has 6 O at 1.80 to 1.99 Å, where Mo had 4 O at 1.65 to 1.93 Å, and lies 0.7 Å off the site, and one O atom has moved 0.9 Å off its site.", "The defect's own relaxation in HSE06 gained 0.09 eV at +2, 0.12 eV at +1, 0.04 eV at 0, 0.57 eV at −1, 0.11 eV at −2, 0.28 eV at −3 and 0.41 eV at −4.", "At a charge of 0 the defect can capture an electron from the conduction-band bottom, which frees 1.80 eV. The atoms then move, by 2.8 amu^½ Å in mass-weighted distance, and give 1.35 eV to phonons, so the emission peaks at 0.45 eV. Of that relaxation, 0.27 eV is the correction for the cell's size, mostly for the ions' polarisation beyond it. The motion and its forces are only those within the cell. By the forces that set off that motion, the phonons' mean energy is 79 meV, and so the Huang–Rhys factor is 17. That makes the band 0.77 eV wide at half its height in the cold, and 0.81 eV at 300 K. The two states' parabolas cross 0.04 eV up, which is the classical barrier to capture without light. Any error in HSE06's gap passes into these energies. Stiff modes rule the phonons' mean energy, so the Huang–Rhys factor is a lower bound. This isn't the light of a transition within Ni's own d or f shells, which wasn't calculated. By these energies so much of what the capture frees goes to phonons that it would hardly give light, so its peak and width are only for information. In our one test, HSE06 put the emission of C in GaN 0.6 eV too low.", "Where Ni has a partly filled d or f shell, its levels are less sure, since its starting structures and spins are r²SCAN's, and a hybrid too can misplace such a shell. That near the conduction-band bottom, and at so high a charge, (−1/−3) may not lie in the gap at all, given the error of the correction for the cell's size.", "The remaining notes are on the crystal's structure and ground state.", "The crystal lies 24 meV per atom above another structure of this formula, in space group P2_1/c."]}, "run_times": {"this_property": ["Our DFT code, r²SCAN single point, 2 runs (8 atoms): 6 s (90 k-points) and 10 s (384 k-points) on 4 vCPUs (AMD EPYC).", "Our DFT code, r²SCAN single point with band energies, 4 runs (8 atoms): from 7 s (90 k-points, bands at 32 k-points) to 10 s (192 k-points, bands at 4 k-points) on 4 vCPUs (AMD EPYC), summing to 33 s.", "Our DFT code, HSE06 single point with band energies (8 atoms, 90 k-points, bands at 7 k-points): 35 s on 16 vCPUs (AMD EPYC).", "Our DFT code, r²SCAN DFPT Γ-point phonons, permittivity and Born charges with their ground state (8 atoms, 90 k-points, further k-points of its own for the field's response): 23 s on 4 vCPUs (Intel Xeon 6975P-C).", "pydefect, finite-size charge corrections, 56 runs: 2 to 4 s each on 4 vCPUs, summing to 2.2 min.", "Its runs, timed or not, include those on the perfect crystal, and the semilocal search for the defect's structures."]}}